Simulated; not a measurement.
{"formula": "NaI", "space_group": "Fm-3m", "property": "relaxed structure and ground state", "method": {"name": "RPBE", "program": "dft", "in_general": "The crystal is relaxed with density functional theory in a plane-wave PAW code, using RPBE, a GGA functional, with spin. DFT starts from a learned potential's guess (PET-MAD or PET-OMat) where that lies near the starting structure, and from the starting structure too where the guess goes far. A few collinear magnetic orders are tried wherever a moment survives, and the relaxation keeps the starting symmetry unless such an order lowers it. All this is at 0 K, for perfectly ordered crystals, without zero-point energy, spin–orbit coupling, a Hubbard U or long-range dispersion forces.", "caveats": ["Spin–orbit coupling, which is left out, may narrow this gap. In our tests on 207 iodides, pooled over methods from PBE and r²SCAN to hybrids and G₀W₀, it took 0.2 eV off the gap in the median, and up to 0.5."]}, "structure": {"cell": {"a": 6.704}, "sites": [["Na", "4a", 0, 0, 0], ["I", "4b", 0.5, 0.5, 0.5]], "relaxed_in": "RPBE", "starting_structure": "a measured one from the Crystallography Open Database", "before_relaxation": {"space_group": "Fm-3m", "cell": {"a": 6.473}, "sites": [["Na", "4a", 0, 0, 0], ["I", "4b", 0.5, 0.5, 0.5]]}}, "values": {"volume_Å3_per_atom": 37.66, "density_g_per_cm3": 3.3, "formation_energy_eV_per_atom": -1.269, "band_gap_eV": 3.65, "least_direct_gap_eV": 3.65, "magnetic_order": "none"}, "measured": ["Measured at an unlisted temperature: a = 6.473 Å (Wyckoff, Crystal Structures, volume 1, 1963; COD 9008681). The relaxed volume is 11.1% larger."], "notes_on_the_results": {"notes": ["Relaxed NaI: space group Fm-3m, 2 atoms in the primitive cell, 37.66 Å³ per atom, 3.30 g/cm³", "Neighbours: Na has 6 I at 3.35 Å [NaI₆ octahedron]. I has 6 Na at 3.35 Å.", "Formation energy: −1.269 eV per atom, from bcc Na (space group Im-3m) and solid I₂ (space group Cmce).", "Magnetism: no moments survive from a start with parallel spins.", "Band gap (RPBE): 3.65 eV, direct, at Γ. Spin–orbit coupling, which is left out, may narrow this gap. In our tests on 207 iodides, pooled over methods from PBE and r²SCAN to hybrids and G₀W₀, it took 0.2 eV off the gap in the median, and up to 0.5."]}, "run_times": {"this_calculation": ["RPBE single point (2 atoms, 5×5×5 k-mesh, spin-polarised): 1 s on 4 vCPUs (Intel Xeon).", "RPBE relaxation, 3 runs (2 atoms): from 2 s (5×5×5 k-mesh, 4 steps) to 12 s (8×8×8 k-mesh, 3 steps) on 4 vCPUs (Intel Xeon), summing to 21 s.", "RPBE single point with band energies, 2 runs (2 atoms, 5×5×5 k-mesh): 1 s (bands at 47 k-points) and 1 s (bands at 2 k-points) on 4 vCPUs (Intel Xeon).", "Together these used 96 vCPU-seconds."]}}